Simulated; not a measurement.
{"formula": "Ti3Zn2Sn", "space_group": "Cmmm", "property": "Bader charges", "method": {"name": "r²SCAN, with Bader's analysis of the density", "program": "our DFT code", "known_error": "In our tests on over 100 crystals, our DFT code's and VASP's mean charges of an element differed by 0.01 e in the median, and by about 0.3 e at most, in perchlorates, where our DFT code's match a calculation with all the electrons."}, "notes": ["A Bader charge is not an oxidation state: in a salt it's usually smaller, and in an alloy it also counts how the atoms share the space.", "Our own script averages the atoms' charges, and gives any maximum of the density on a bond between two like atoms of a non-metal or metalloid to those atoms.", "Electrons between the atoms, as in an electride, count as an atom's unless the density has a maximum there.", "The values leave out spin–orbit coupling.", "The remaining notes are on the crystal's structure and ground state.", "r²SCAN can give a metal moments that are too large, or that the real one lacks, and can choose the wrong order."], "values": {"mean_charges_e": {"Ti": 0.96, "Zn": -0.85, "Sn": -1.19}, "mean_basin_volumes_Å3": {"Ti": 12.7, "Zn": 18.4, "Sn": 25.7}}, "structure": {"cell": {"a": 4.018, "b": 12.047, "c": 4.154}, "sites": [["Ti", "2a", 0, 0, 0], ["Ti", "4i", 0, 0.3281, 0], ["Zn", "4j", 0, 0.1744, 0.5], ["Sn", "2c", 0.5, 0, 0.5]], "relaxed_in": "r²SCAN", "starting_structure": "a calculated one from the Alexandria database"}, "ground_state": {"method": "r²SCAN", "program": "our DFT code", "energy_above_hull_meV_per_atom": 40, "magnetic_order": "antiferromagnetic"}, "run_times": {"this_property": ["Our DFT code, r²SCAN single point with Bader charges (12 atoms, 432 k-points, spin-polarised): 58 s on 16 vCPUs (AMD EPYC)."]}}